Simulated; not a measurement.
{"formula": "Ag2Mo3Te3O16", "space_group": "C2", "property": "refractive index and optical absorption", "method": {"name": "r²SCAN by independent particles, moved to HSE06's gap, without excitons, local fields, phonons or spin–orbit coupling", "program": "dft", "known_error": "In our tests on 54 crystals with direct gaps over 1.2 eV, it missed the refractive index measured below the gap by 3% on average, while Abbe numbers were about a quarter too high, and absorption near the edge was often only half the measured."}, "notes": ["If p, d or f levels of Te form a band edge, spin–orbit coupling mixes them, which can brighten a weak or forbidden transition, though not one that parity forbids, and can shrink the spread between polarisations.", "The onsets share the error of HSE06's gap. In our tests on 25 oxides of early transition metals to which it gave 2 to 4 eV, HSE06 missed the measured gap, mostly an edge of absorption, by 0.4 eV on average, and was usually too wide.", "Coordinates of k are in the reciprocal axes of the conventional cell.", "The remaining notes are on the crystal's structure and ground state.", "r²SCAN puts Cu's and Ag's filled d levels too high, so such a compound's gap is typically 0.8 to 1.5 eV too narrow, and can close."], "caution": "Some of these results are doubtful; see the notes after them.", "values": {"refractive_index_at_long_wavelengths": 2.21, "electronic_permittivity": 4.88, "refractive_index_at_589_nm": 2.3, "refractive_index_at_589_nm_by_polarisation": {"along b": 2.25, "at 63° from a": 2.29, "at 25° from c": 2.36}, "birefringence_at_long_wavelengths": 0.091, "birefringence_at_589_nm": 0.108, "abbe_number": 17, "onset_of_direct_absorption_at_1_per_μm_eV": 3.47, "onset_above_band_gap_eV": 0.17, "onset_of_direct_absorption_at_10_per_μm_eV": 3.65, "direct_absorption_at_589_nm_per_μm": 0, "efficiency_of_an_ideal_solar_cell_0.5_μm_thick_by_direct_absorption_percent": 1.4}, "structure": {"cell": {"a": 10.342, "b": 11.291, "c": 7.426, "beta": 127.8}, "sites": [["Ag", "2a", 0, 0, 0], ["Ag", "2b", 0, 0.4382, 0.5], ["Mo", "2a", 0, 0.5311, 0], ["Mo", "4c", 0.2258, 0.6935, 0.4706], ["Te", "2b", 0, 0.942, 0.5], ["Te", "4c", 0.2256, 0.7764, 1.0007], ["O", "4c", 0.0297, 0.6843, 0.8385], ["O", "4c", 0.0547, 0.4366, 0.8721], ["O", "4c", 0.0649, 0.2036, 0.3521], ["O", "4c", 0.1077, 0.9186, 0.8387], ["O", "4c", 0.161, 0.8304, 0.5577], ["O", "4c", 0.1973, 0.5911, 0.6166], ["O", "4c", 0.2141, 0.5794, 0.2598], ["O", "4c", 0.2323, 0.8232, 0.246]], "relaxed_in": "r²SCAN", "starting_structure": "a measured one from the Crystallography Open Database"}, "ground_state": {"method": "r²SCAN", "program": "dft", "energy_above_hull_meV_per_atom": 8, "magnetic_order": "none"}, "notes_on_the_results": {"notes": ["Every transition is moved up by 1.14 eV, which makes the least direct gap 3.40 eV, as in HSE06. The band gap in HSE06 is 3.30 eV, and without phonons nothing is absorbed between the two.", "The transition across r²SCAN's least direct gap, at the zone-boundary point k = (1, 0, −0.5), is forbidden or nearly so: its Kane energy 2|p|²/m is under 0.01 eV. The first transition at that point whose mean Kane energy is 1 eV or more lies 2.00 eV higher.", "Some polarisation reaches 1 per μm at 3.46 eV, and at 3.56 eV all of them do, a spread of 0.10 eV. The first polarisation lies along b and the last at 59° from a, 90° apart.", "Up to 10 eV, the mean ε₂, smoothed, has peaks of 1.8 at 3.8 eV and 6.0 at 6.0 eV.", "Spin–orbit coupling, which is left out, narrows the least direct gap by 0.07 eV, and may move the onsets by as much."]}, "run_times": {"this_property": ["HSE06 single point with band energies (24 atoms, 3×3×3 k-mesh, bands at 2 k-points): 44 s on 16 vCPUs (AMD EPYC).", "r²SCAN single point with independent-particle optics, 2 runs (24 atoms, 48 k-points): 64 s (1 k-point for the optics, 50 empty bands) and 13 min (88 empty bands) on 4 vCPUs (AMD EPYC).", "Together these used 66 vCPU-minutes."]}}